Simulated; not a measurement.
{"formula": "Ti6CuAl3", "space_group": "P2_1/m", "property": "orbital make-up of the electronic states", "method": {"name": "r²SCAN, with Löwdin's projections of the states", "program": "our DFT code", "known_error": "In our tests on 61 crystals, our DFT code and VASP agreed within 0.05 eV on a centre and 1 point on a share nine times in ten, but another choice of orbitals often changes a share by 10 to 60% of itself, and typically moves a centre by 0.1 eV, or by 0.3 for an early metal's d and 0.7 for a metal's p."}, "notes": ["Our DFT code projects the states on free atoms' orbitals, made orthogonal by Löwdin's method, and our own script averages over energy, so counts and shares are approximate.", "A shell's centre is the mean energy of the middle 80% of its filled states, over all its element's atoms, and its marks are the means around their 10% and 90% points. Its count includes its share of the bonds, so a formally empty shell has one too.", "Energies are from the Fermi level, and states are counted down to −12 eV, or −17 for Ti 3d and Al 3p. A shell may have gaps between its marks, so its centre is a mean and needn't be a level. Weight in a distant band can pull a mark far out, and the centre too.", "Densities of states are of both spins, and are converged to about 5%, except beside narrow peaks and in dips. Those at the Fermi level are averaged over about 0.1 eV, so beside a steep edge they take in its tail.", "The rest of the states lies in shells that aren't named, such as most elements' outer s, or in no orbital, as between the atoms. Most metals' empty p shells aren't projected on, so their neighbours' counts and shares take in part of that weight.", "The remaining notes are on the crystal's structure and ground state.", "r²SCAN can give a metal moments that are too large, or that the real one lacks, and can choose the wrong order."], "values": {"filled_shells": {"Ti 3d": {"electrons_per_atom": 3.0, "centre_eV": -1.31, "lower_mark_eV": -3.6, "upper_mark_eV": -0.3}, "Cu 3d": {"electrons_per_atom": 9.6, "centre_eV": -3.26, "lower_mark_eV": -3.9, "upper_mark_eV": -2.3}, "Al 3p": {"electrons_per_atom": 2.5, "centre_eV": -2.7, "lower_mark_eV": -5.7, "upper_mark_eV": -0.7}}, "states_at_the_fermi_level_per_eV_per_atom": 0.56, "mean_states_per_eV_per_atom_in_ranges_from_the_fermi_level": {"−1.5 to 0 eV": 0.97, "−0.3 to 0 eV": 0.73, "0 to 0.3 eV": 0.5, "0 to 1.5 eV": 0.89}, "shares_at_the_fermi_level_percent": {"Ti 3d": 79, "Al 3p": 10, "Cu 3d": 2, "the rest": 9}, "states_at_the_fermi_level_per_eV_per_atom_of_its_element": {"Ti 3d": 0.74, "Cu 3d": 0.11, "Al 3p": 0.18}}, "structure": {"cell": {"a": 7.649, "b": 4.57, "c": 9.779, "beta": 110.47}, "sites": [["Ti", "2e", 0.0024, 0.25, 0.1543], ["Ti", "2e", 0.0051, 0.25, 0.6686], ["Ti", "2e", 0.2165, 0.25, 0.4615], ["Ti", "2e", 0.4129, 0.25, 0.2783], ["Ti", "2e", 0.6081, 0.25, 0.0682], ["Ti", "2e", 0.7959, 0.25, 0.8585], ["Cu", "2e", 0.5951, 0.25, 0.563], ["Al", "2e", 0.2049, 0.25, 0.9698], ["Al", "2e", 0.398, 0.25, 0.7637], ["Al", "2e", 0.8073, 0.25, 0.3683]], "relaxed_in": "r²SCAN", "starting_structure": "a calculated one from the Alexandria database"}, "ground_state": {"method": "r²SCAN", "program": "our DFT code", "energy_above_hull_meV_per_atom": 53, "magnetic_order": "antiferromagnetic"}, "notes_on_the_results": {"notes": ["Within 1.5 eV of the Fermi level the density of states, per eV and atom and averaged over about 0.1 eV, is highest (1.45) at −0.50 eV. It stays above half of that from −1.18 to −0.12 eV. Within 1.5 eV of the Fermi level it is lowest (0.49) at +0.15 eV."]}, "run_times": {"this_property": ["Our DFT code, r²SCAN single point with density of states (40 atoms, 96 k-points, 525-point k-mesh for the density of states, spin-polarised): 7.1 min on 16 vCPUs (Intel Xeon)."]}}